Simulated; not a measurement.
{"formula": "C6H20N2S6", "space_group": "P2/c", "property": "relaxed structure and formation energy", "method": {"name": "r²SCAN+rVV10", "program": "dft", "known_error": "On molecular and organic crystals with hydrogen in our tests, none with a Hubbard U, it put 14 formation energies 0.1 eV per atom below their measured enthalpies, and made volumes 5% too small, on average. Its competing phases and elements may have used any of our builds. Put on one zero, their energies agreed within 0.13 meV per atom in nine of ten, but about one magnetic run in fifty ended in another state."}, "notes": ["The hull is built from a list of measured and predicted phases of these elements, in the same method. Most of those were relaxed by a learned potential and then loosely by DFT, which in a few left the potential's cell as it was.", "The formation energy leaves out zero-point energy, which matters with so much hydrogen, and in our tests those of compounds rich in N–H bonds lay 0.06 to 0.19 eV per atom below their measured enthalpies.", "The cohesive energy is relative to free atoms, and not to free molecules.", "An organic compound can lie far above the hull and still keep, since its bonds change only over high barriers.", "The groups are judged by their atoms' distances, and leave out bonds to metals.", "A label such as C1 counts that element's sites, in the structure's order.", "The formation energy is relative to graphite, H₂ molecules, N₂ molecules and orthorhombic S₈.", "Our list of phases has no other structure of this formula, so none was compared.", "In a crystal of molecules, the gap in r²SCAN+rVV10 was typically 35 to 45% narrower than by G₀W₀ in our tests."], "values": {"formation_energy_eV_per_atom": -0.165, "energy_above_hull_meV_per_atom": 81, "cohesive_energy_eV_per_atom": 3.72, "band_gap_eV": 2.05, "gap_is_direct": false, "least_direct_gap_eV": 2.11, "density_g_per_cm3": 1.4, "volume_Å3_per_atom": 10.88, "magnetic_order": "none", "covalent_groups_of_non_metals_per_formula_unit": {"C3H10N": 2, "S6": 1}, "dimensions_of_bonding": 0, "is_polar": false, "nearest_neighbours_Å": {"H–N": 1.07, "C–H": 1.09, "S–S": 2.04}, "neighbours": {"C1, C2 and C3": "3 H at 1.09 Å and 1 N at 1.48 to 1.49 Å", "H1, H2, H3, H4, H6, H7, H8, H9 and H10": "1 C at 1.09 Å", "H5": "1 N at 1.07 Å, facing 1 S at 2.08 Å (N–H···S 170°)", "N": "1 H at 1.07 Å and 3 C (2 at 1.48 and 1 at 1.49 Å)", "S1": "1 S at 2.05 Å", "S2 and S3": "2 S at 2.04 to 2.12 Å (110 to 111° apart)"}, "lowest_mixture_of_other_formulas": [{"formula": "CH4", "space_group": "I-43m", "share_of_atoms": 0.441, "formation_energy_eV_per_atom": -0.258, "structure_is_from": "the Materials Project"}, {"formula": "(NH4)2S5", "space_group": "P2_1/c", "share_of_atoms": 0.441, "formation_energy_eV_per_atom": -0.3, "structure_is_from": "the Materials Project"}, {"formula": "C", "share_of_atoms": 0.088}, {"formula": "S", "share_of_atoms": 0.029}], "energy_above_that_mixture_meV_per_atom": 81}, "structure": {"cell": {"a": 10.18, "b": 5.584, "c": 13.137, "beta": 97.96}, "sites": [["C", "4g", 0.0907, 0.1178, 0.389], ["C", "4g", 0.1961, 0.2477, 0.9662], ["C", "4g", 0.3239, 0.0359, 0.3759], ["H", "4g", -0.0064, 0.0329, 0.3817], ["H", "4g", 0.0977, 0.3251, 0.9646], ["H", "4g", 0.095, 0.2463, 0.3271], ["H", "4g", 0.1135, 0.207, 0.4633], ["H", "4g", 0.1643, 0.1693, 0.8122], ["H", "4g", 0.2269, 0.1581, 0.0393], ["H", "4g", 0.2674, 0.3867, 0.9541], ["H", "4g", 0.3158, 0.1515, 0.3086], ["H", "4g", 0.3532, 0.1393, 0.4457], ["H", "4g", 0.3945, 0.1073, 0.8685], ["N", "4g", 0.1917, 0.0712, 0.8815], ["S", "4g", 0.1412, 0.3892, 0.6829], ["S", "4g", 0.3202, 0.2832, 0.6441], ["S", "4g", 0.4586, 0.4515, 0.1713]], "relaxed_in": "r²SCAN+rVV10", "before_relaxation": {"source": "a calculated one from the Materials Project", "space_group": "P2/c", "cell": {"a": 10.578, "b": 5.902, "c": 13.574, "beta": 97.67}, "sites": [["C", "4g", 0.1032, 0.1054, 0.3829], ["C", "4g", 0.1889, 0.2384, 0.9694], ["C", "4g", 0.3309, 0.0122, 0.3872], ["H", "4g", 0.0078, 0.0291, 0.3714], ["H", "4g", 0.0927, 0.3114, 0.9592], ["H", "4g", 0.1153, 0.2225, 0.3221], ["H", "4g", 0.1184, 0.1961, 0.4542], ["H", "4g", 0.1784, 0.1783, 0.8175], ["H", "4g", 0.2057, 0.1452, 0.0398], ["H", "4g", 0.2601, 0.373, 0.9691], ["H", "4g", 0.3337, 0.114, 0.32], ["H", "4g", 0.3541, 0.1179, 0.4537], ["H", "4g", 0.398, 0.1292, 0.8875], ["N", "4g", 0.1994, 0.08, 0.8854], ["S", "4g", 0.1511, 0.3724, 0.6901], ["S", "4g", 0.3249, 0.2935, 0.6479], ["S", "4g", 0.4553, 0.4487, 0.1748]]}}, "notes_on_the_results": {"notes": ["DFT reaches this structure both by itself and after a learned potential has taken the relaxation's first steps. No distortion of lower symmetry was looked for, except any that an order of spins or orbitals brings, so the crystal may be unstable against one.", "The strongest bonds, judged by their lengths, form separate C₃H₁₀N and S₆ groups, and the shortest contact between those is H–S at 2.08 Å. Between atoms other than H it is N–S at 3.14 Å.", "The relaxed crystal is itself among the listed phases, one from the Materials Project, and the Materials Project or the COD lists a sample in its space group.", "No moments survive from a start with parallel spins.", "The band gap is indirect, from the zone-boundary point k = (0, 0.5, 0) to the zone-boundary point k = (0.5, 0.5, 0). The least direct gap lies at the zone-boundary point k = (0, 0.5, 0). Here k is in the reciprocal axes of the conventional cell."]}, "run_times": {"relaxation_and_ground_state": ["The learned potential PET-MAD, first guess at the structure, which DFT may not use (68 atoms): 30 s on 4 vCPUs (AMD EPYC).", "r²SCAN+rVV10 single point, 2 runs (68 atoms, spin-polarised): 11 s (16 k-points) and 19 s (12 k-points) on 16 vCPUs (AMD EPYC).", "r²SCAN+rVV10 relaxation, 3 runs (68 atoms): from 15 s (8 k-points, 9 steps) to 19 s (16 k-points, 12 steps) on 16 vCPUs, summing to 50 s.", "r²SCAN+rVV10 single point with band energies, 2 runs (68 atoms, 16 k-points): 16 s (bands at 21 k-points) and 31 s (bands at 44 k-points) on 16 vCPUs.", "Together these used 36 vCPU-minutes."]}}